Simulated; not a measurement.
{"formula": "BiSb3Se6", "space_group": "P2_1/m", "property": "point defect", "of": {"defect": "N on Se's site", "site": ["Se", "2e", 0.6128, 0.25, 0.4397]}, "method": {"name": "r²SCAN+rVV10 supercell at one k-point, searched from several starting structures in PBEsol, corrected for its size, and set against HSE06's band edges", "program": "VASP 6.6.1, with our DFT code for the band edges and the permittivity, and pydefect 0.10.1 for the correction", "known_error": "Twenty-four acceptors' levels were 0.26 eV from measured ones on average, and mostly too deep; formation energies were 0.5 eV off for Schottky and Frenkel pairs, nearly all in halides, and a like calculation of neutral oxygen vacancies was 0.8 eV off."}, "notes": ["Charges from +1 to −1 were calculated, in a supercell of 60 atoms whose images lie 11.9 Å apart. There, at one mean-value k-point, away from Γ, VASP relaxed twelve defect structures with PBEsol, and then, with r²SCAN+rVV10, the best at each charge that the defect held. A relaxation stops, often at its first step in the second functional, once it is predicted to gain under 4 meV more in the first or 8 meV in the second, and that gain is counted. One that runs out of steps may have up to 50 meV left. The size correction (after Kumagai and Oba) uses a static permittivity of 31 to 135 by axis. Of three sites it is on the one that is lowest at a charge of −1, by 0.06 and 0.09 eV in PBEsol. Its other charges were started only there, and on another site its levels may differ. Of the six sites that Se has, only three were calculated.", "N₂ is taken as no richer than at 1000 K and 1 bar, and all else is at 0 K.", "Only the nearest neighbours are listed, so longer bonds may be left out.", "The remaining notes are on the crystal's structure and ground state.", "The ground state's band edges weren't searched for again with spin–orbit coupling, so its gap with that may be too wide. The ground state's two gaps alone don't show whether spin–orbit coupling has inverted the bands.", "Without spin–orbit coupling, the gap in r²SCAN+rVV10 of a compound of Pb, Bi or Po can be far wider than the real one, as it is in PbTe and Bi₂Te₃.", "With spin–orbit coupling a gap in r²SCAN+rVV10 is usually too narrow, unless the bands are inverted, so it needn't be nearer the real one than the gap without."], "structure": {"cell": {"a": 11.912, "b": 4.034, "c": 12.282, "beta": 105.68}, "sites": [["Bi", "2e", 0.1757, 0.25, 0.4963], ["Sb", "2e", 0.3521, 0.25, 0.9323], ["Sb", "2e", 0.5865, 0.25, 0.6448], ["Sb", "2e", 0.9426, 0.25, 0.1678], ["Se", "2e", 0.1313, 0.25, 0.9836], ["Se", "2e", 0.2521, 0.25, 0.2946], ["Se", "2e", 0.5859, 0.25, 0.9066], ["Se", "2e", 0.6128, 0.25, 0.4397], ["Se", "2e", 0.7589, 0.25, 0.2428], ["Se", "2e", 0.975, 0.25, 0.6204]], "relaxed_in": "r²SCAN+rVV10", "starting_structure": "a calculated one from the Alexandria database"}, "values": {"host_band_gap_eV": 0.83, "stable_charges": [0, -1], "transition_levels": [{"charges": "0/-1", "above_valence_band_eV": 0.0, "below_conduction_band_eV": 0.83, "kind": "shallow acceptor"}], "formation_energy_with_fermi_level_at_valence_band_top_eV": {"+1": 3.31, "0": 2.85, "-1": 2.85}, "formation_energy_with_fermi_level_in_mid_gap_eV": 2.44, "growth_for_these_energies": {"favours_the_defect": "most", "chemical_potentials_from_elements_at_0_K_eV": {"N": -1.03, "Se": -0.48}, "in_equilibrium_with": ["the phases into which the crystal would decompose, in its place", "N₂ gas at 1000 K and 1 bar", "elemental Sb", "solid Sb₂Se₃ from the Materials Project"]}}, "ground_state": {"method": "r²SCAN+rVV10", "program": "our DFT code", "energy_above_hull_meV_per_atom": 23, "magnetic_order": "none"}, "notes_on_the_results": {"notes": ["Aligned by the mean electrostatic potential, HSE06's valence-band top lies 0.16 eV below r²SCAN+rVV10's, and its conduction-band bottom 0.12 eV above r²SCAN+rVV10's, whose gap is 0.55 eV with the supercell's settings. These values leave out spin–orbit coupling, which narrows the ground state's gap by 0.24 eV. Unless it is said below, a deep level stays put while those edges move, so its depth changes by that edge's shift.", "The level (0/−1) is shallow: no deeper state of its hole was found by a search that began in PBEsol, and a hydrogen-like model with a calculated band mass of 0.58 free-electron masses binds it by under 0.01 eV. No positive state was found to be stable in the gap (though the crossing (+1/−1) lies only 0.23 eV inside the valence band).", "At a charge of −1, it has 3 Sb at 2.07 to 2.17 Å, where Se had 3 Sb at 2.62 to 3.07 Å and 2 Bi at 3.16 Å (of which 2 Bi are now 3.84 to 3.96 Å away), and lies 0.8 Å off the site.", "At a charge of +1 it or the atoms near it can rearrange, but the best such structure that was found misses being stable by 0.47 eV where it comes nearest: it has 1 Se at 1.83 Å and 2 Bi at 2.24 Å, where Se had 3 Sb at 2.62 to 3.07 Å and 2 Bi at 3.16 Å (of which 3 Sb are now 4.46 to 4.62 Å away), and lies 2.1 Å off the site.", "These energies put the crystal 23 meV per atom above its competing phases of other formulas, which is within the functional's error, so it is taken as level with them, which narrows the chemical potentials' range or fixes them."]}, "run_times": {"this_property": ["Our DFT code, r²SCAN single point, 2 runs (20 atoms): 9 s (18 k-points) and 41 s (72 k-points) on 4 vCPUs.", "Our DFT code, r²SCAN single point with band energies, 2 runs (20 atoms, 48 k-points): 61 s (bands at 26 k-points) and 90 s (bands at 101 k-points) on 4 vCPUs (Intel Xeon 6975P-C).", "Our DFT code, r²SCAN single point with band energies (20 atoms, 48 k-points, bands at 53 k-points): 3 s on one H100 GPU.", "Our DFT code, HSE06 single point with band energies (20 atoms, 36 k-points, bands at 7 k-points): 2.4 h on 32 vCPUs (Intel Xeon).", "Our DFT code, r²SCAN single point with band energies (20 atoms, 36 k-points, bands at 4 k-points): 65 s on 4 vCPUs (Intel Xeon).", "Our DFT code, r²SCAN DFPT Γ-point phonons, permittivity and Born charges with their ground state (20 atoms, 48 k-points, 144-point k-mesh for the density and further k-points of its own for the field's response): 6.9 min on 16 vCPUs (AMD EPYC).", "Our DFT code, r²SCAN DFPT Γ-point phonons with their ground state (20 atoms, 180 k-points): 5.4 min on 16 vCPUs (AMD EPYC).", "pydefect, finite-size charge corrections, 11 runs: 1 to 2 s each on 4 vCPUs (AMD EPYC), summing to 17 s.", "Its runs, timed or not, include those on the perfect crystal, and any on an element, but not those behind its hull of competing phases."]}}